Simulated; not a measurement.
{"formula": "Y2Ru4IrB4", "space_group": "Fmmm", "property": "plasma frequency and Fermi velocity", "method": {"name": "r²SCAN", "program": "The DFT code and BoltzTraP2 26.3.1", "known_error": "In our tests on 28 metals, its plasma frequencies missed the measured ones by 13% in the median and were mostly too high, most of all in the magnets Fe and FeSn, at 1.7 and 2.6 times the measured."}, "notes": ["BoltzTraP2 interpolated the bands from 1544 irreducible k-points. The sums over the Fermi surface are at 300 K, without spin–orbit coupling. The plasma frequency is Drude's, unscreened. All electrons are taken to have one mean free path λ, which isn't calculated. Correlations that make electrons heavier are left out."], "values": {"plasma_frequency_eV": 3.19, "rms_fermi_velocity_1e5_m_per_s": 3.14, "resistivity_times_mean_free_path_1e-16_ohm_m2": 17.0, "lowest_plasma_frequency_eV": 2.57, "highest_plasma_frequency_eV": 3.71, "resistivity_times_mean_free_path_along_best_axis_1e-16_ohm_m2": 15.2, "resistivity_times_mean_free_path_along_worst_axis_1e-16_ohm_m2": 21.7}, "structure": {"cell": {"a": 5.492, "b": 9.496, "c": 11.534}, "sites": [["Y", "8i", 0, 0, 0.3599], ["Ru", "8e", 0.25, 0.25, 0], ["Ru", "8f", 0.25, 0.25, 0.25], ["Ir", "4a", 0, 0, 0], ["B", "16m", 0, 0.1651, 0.1316]], "relaxed_in": "r²SCAN", "starting_structure": "a calculated one from the Open Quantum Materials Database"}, "ground_state": {"method": "r²SCAN", "program": "dft", "energy_above_hull_meV_per_atom": 13, "magnetic_order": "none"}, "notes_on_the_results": {"notes": ["The plasma frequency is 3.71 eV along c, 3.20 along a and 2.57 along b, with a root mean square of 3.19. On their own k-mesh, these sums have 0.54 states per eV and atom at the Fermi level.", "The resistivity times λ is 15.2 × 10⁻¹⁶ Ω m² along c, 15.5 along a and 21.7 along b, with a harmonic mean of 17.0."]}, "run_times": {"this_property": ["r²SCAN single point with band energies, 8 runs (11 atoms, 7×7×7 k-mesh): from 7 s (bands at 240 k-points) to 19 s (bands at 772 k-points) on 16 vCPUs (AMD EPYC), summing to 99 s.", "BoltzTraP2, band interpolation and Boltzmann transport, 4 runs (11 atoms, 7 bands): from 7 s (96 irreducible k-points) to 19 s (1,544 irreducible k-points) on 4 vCPUs (AMD EPYC), summing to 44 s.", "Together these used 29 vCPU-minutes."]}}